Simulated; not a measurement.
{"formula": "Li2NpBr6", "space_group": "P-31m", "property": "magnetic ordering temperature, exchange couplings and magnons", "method": {"name": "r²SCAN+rVV10 fit to collinear orders' energies, with a classical Monte Carlo", "program": "The DFT code and UppASD 6.0.2", "known_error": "Our tests had too few crystals with such spins to give its error."}, "notes": ["These values belong to the calculated collinear order, which may well not be the real one, and another order would have others.", "The couplings are from the energies of collinear orders, with the relaxed crystal held. 14 runs were made, in cells of up to 36 atoms. The k-meshes have 12 to 32 points.", "The Curie–Weiss temperature is much rougher than an ordering temperature, and can have the wrong sign where couplings compete.", "With the same couplings, quantum spins S would have mean-field and Curie–Weiss temperatures (S + 1)/S times as large as these classical ones.", "The remaining notes are on the crystal's structure and ground state.", "A partly filled 5f shell has several states in r²SCAN, and a calculation can end in one that is up to 0.1 eV per atom above the lowest, with another gap and another ranking of the magnetic orders.", "The ground state's moments on neptunium are the spins alone, without the orbital moments that spin–orbit coupling brings. The real moments on neptunium, and their order, may be quite different, or they may vanish.", "r²SCAN puts the filled 5f levels of neptunium too high and the empty ones too low, so the real gap may be much wider than r²SCAN's, as it was by 1.5 to 2 eV in our tests of three dioxides.", "With spin–orbit coupling a gap in r²SCAN+rVV10 is usually too narrow, so it needn't be nearer the real one than the gap without.", "r²SCAN+rVV10 can choose the wrong magnetic order, or give one to a crystal that really has none."], "caution": "Some of these results are doubtful; see the notes after them.", "structure": {"cell": {"a": 6.791, "c": 6.341}, "sites": [["Li", "2c", "1/3", "2/3", 0], ["Np", "1a", 0, 0, 0], ["Br", "6k", 0.336, 0, 0.2469]], "relaxed_in": "r²SCAN+rVV10", "starting_structure": "a calculated one, made by putting other elements into a structure from the Materials Project or the Crystallography Open Database and relaxing it with the learned potential PET-OMat"}, "values": {"curie_temperature_K": null}, "ground_state": {"method": "r²SCAN+rVV10", "program": "dft", "energy_above_hull_meV_per_atom": 22, "magnetic_order": "ferromagnetic", "kind_of_order_is_decided_in_this_method": false}, "notes_on_the_results": {"notes": ["The fit is too poor for any of the figures below to be given as a value. Such a misfit comes from couplings of more than two spins, from orbitals that are filled differently in different orders, or from longer couplings than could be fitted.", "They are fitted to E = −Σ J e·e over pairs of unit vectors, so a positive J favours parallel spins. There are 4 couplings, out to 9.3 Å, which take in those of longer bonds. Of the couplings, 3 are too small to tell from none, and taken as none. The fit misses the energies by 13 meV per spin, where those energies span 48 meV per spin. The spins are Np 3.0 μB, by the orders' net moments. Spin–orbit coupling is left out, and the functional describes the f moments of Np badly, so what follows may be far from the truth.", "The chief couplings in meV, each with the first atom's number of such neighbours: Np–Np −1.32 (6 at 9.29 Å).", "All of one atom's couplings add up to: Np −7.92 meV.", "Cooled in UppASD, the model ends in a spiral or canted state, 7.9 meV per spin below this order. In that state the Np–Np pairs at 9.29 Å that are parallel in this order have a mean cosine of −1.00. The gain is under twice what the fit misses its own energies by, so it doesn't show which state is really lower.", "In a classical Monte Carlo (UppASD) the cooled state orders at 22 K, against 31 K in mean field. That state isn't the collinear order that was calculated. The order's stiffness depends on distant couplings, which stand in for all longer ones, so the Monte Carlo's figure is rough. The Curie–Weiss temperature is −31 K for these classical spins.", "The remaining notes are on the crystal's structure and ground state.", "The crystal lies 22 meV per atom above another structure of this formula, one built by analogy with a form of Li₂UBr₆, in space group P-31c.", "The magnetic order is undecided, since the lowest states are too close to rank with confidence.", "The gap depends on the order: in r²SCAN+rVV10 and on the same k-points, another state, with opposed spins and no net moment, has a gap that is 0.10 eV wider."]}, "run_times": {"this_property": ["r²SCAN+rVV10 single point, 2 runs (18 atoms, 32 k-points, spin-polarised): 89 to 91 s each on 4 vCPUs (Intel Xeon).", "r²SCAN+rVV10 single point, 12 runs (spin-polarised): from 28 s (18 atoms, 18 k-points) to 4.2 min (36 atoms, 12 k-points) on 16 vCPUs (Intel Xeon), summing to 23 min.", "UppASD, classical Heisenberg Monte Carlo temperature scan with the model's ground state (1 spin and 3 couplings per cell, supercells of some thousands of spins): 30 s on 16 vCPUs (AMD EPYC).", "Together these used 6.5 vCPU-hours."]}}